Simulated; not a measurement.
{"material": "amorphous Ge₃₆Se₃₂Te₃₂", "nominal_atomic_percent": {"Ge": 36.0, "Se": 32.0, "Te": 32.0}, "how_its_cells_were_made": "A learned potential (a NEP) cooled 6 melts of about 100 atoms (starting temperature 1200 K) at 0.7 K/ps, under 0.3 GPa, and another, PET-MAD, annealed them. VASP, in r²SCAN+rVV10 without spin, then relaxed each glass's atoms and volume at 0 K. The melts were cooled under a load, which was chosen to bring six trial glasses near their measured densities. So fast a quench leaves more disorder than a real glass has, and the composition may really crystallise or unmix.", "cell": "Number 4 of 6. One cell's values scatter about the glass's.", "atoms_in_the_cell": {"Ge": 36, "Se": 32, "Te": 32}, "structure": {"method": "A learned potential's quench, last relaxed in r²SCAN+rVV10 by our DFT code.", "cubic_cell_side_angstrom": 14.716, "positions_angstrom": {"Ge": [[14.03, 4.1, 8.26], [7.71, 9.42, 10.83], [1.61, 4.94, 5.44], [4.79, 13.96, 3.17], [7.88, 12.58, 1.81], [0.92, 13.34, 10.37], [11.47, 6.08, 6.65], [10.75, 10.05, 8.85], [8.08, 2.96, 13.29], [10.08, 5.98, 0.69], [2.85, 9.3, 6.42], [5.65, 7.38, 8.66], [8.94, 6.94, 4.15], [7.91, 7.88, 7.48], [7.05, 3.0, 2.22], [1.18, 0.8, 0.37], [2.68, 8.31, 2.89], [8.32, 0.66, 10.46], [6.75, 12.82, 12.76], [2.53, 5.52, 7.85], [14.64, 7.03, 10.5], [11.06, 12.43, 5.4], [2.75, 6.58, 14.38], [10.19, 2.98, 8.4], [11.56, 12.11, 2.99], [3.19, 13.09, 7.43], [0.48, 3.17, 12.96], [2.27, 14.06, 3.01], [13.14, 11.52, 11.24], [13.64, 6.61, 13.78], [6.64, 2.88, 8.01], [3.56, 3.17, 1.7], [4.61, 14.57, 10.49], [1.65, 5.28, 1.5], [0.42, 11.05, 4.06], [14.07, 11.39, 7.72]], "Se": [[11.34, 6.86, 4.4], [13.98, 1.14, 13.79], [4.22, 11.18, 6.19], [1.72, 11.6, 8.93], [1.15, 4.68, 9.75], [9.86, 1.63, 11.89], [0.45, 9.55, 6.0], [5.67, 11.86, 2.33], [12.77, 5.95, 11.72], [14.35, 4.61, 0.26], [8.37, 7.2, 1.85], [13.34, 9.74, 9.61], [13.25, 10.41, 2.77], [7.73, 10.17, 8.55], [0.78, 13.27, 4.76], [2.32, 10.63, 2.74], [8.36, 4.26, 9.18], [8.64, 14.22, 3.4], [2.64, 2.32, 13.97], [1.84, 13.27, 0.78], [4.71, 14.06, 12.8], [6.77, 7.25, 10.83], [8.07, 8.86, 5.24], [8.05, 13.05, 10.79], [10.87, 3.81, 6.27], [8.27, 13.65, 14.41], [5.12, 12.88, 8.99], [0.61, 7.25, 2.58], [6.14, 1.8, 10.47], [3.77, 7.69, 4.93], [1.3, 1.52, 2.68], [13.74, 6.31, 7.3]], "Te": [[9.39, 5.28, 13.05], [5.71, 4.52, 0.32], [9.22, 0.6, 8.02], [12.3, 2.99, 9.91], [2.6, 8.06, 8.73], [11.17, 11.22, 12.91], [5.56, 14.48, 5.57], [11.95, 7.79, 0.64], [10.81, 3.97, 2.17], [9.62, 10.63, 1.97], [9.28, 2.05, 0.91], [3.26, 1.25, 6.15], [0.61, 12.0, 12.57], [6.06, 10.35, 12.6], [13.09, 13.76, 9.83], [10.04, 8.91, 12.02], [0.31, 2.68, 6.36], [2.21, 0.86, 10.17], [11.92, 1.17, 4.0], [12.58, 14.23, 1.93], [3.96, 3.66, 4.85], [4.83, 4.8, 9.03], [12.47, 14.44, 6.31], [5.42, 1.0, 1.36], [7.18, 5.32, 5.19], [4.38, 8.14, 0.98], [8.48, 12.68, 5.44], [7.79, 2.7, 4.75], [0.95, 8.08, 13.06], [4.13, 5.29, 12.66], [10.38, 7.3, 8.74], [11.62, 10.1, 6.27]]}}, "density": {"method": "The volume that VASP's r²SCAN+rVV10 gave after the learned potential's quench.", "known_error": "It was about 4% under the measured density in 32 chalcogenide glasses and films.", "g_per_cm3": 4.81}, "thermal_conductivity": {"method": "Calculated by the harmonic theory of Allen and Feldman, in r²SCAN+rVV10 without spin, by our plane-wave PAW DFT code. That relaxed the cell's atoms again at its volume, to 0.003 eV/Å, and found its force constants by perturbation theory, at 300 eV and Γ. They were interpolated to 4×4×4 wavevectors, with the long-ranged forces of the Born charges. A mode's diffusivity sums its couplings to the others by the heat flux, and we gave that sum's delta function a Gaussian's standard deviation of 0.35 meV, which is four spacings of the lower half of the modes. The modes have Bose–Einstein statistics, and the structure is frozen at every temperature. Anharmonicity, the long free paths of sound waves, any electrons' heat and a film's interfaces are left out.", "known_error": "It usually reads low, and it failed its check on changes. For about 35 chalcogenide glasses and films at room temperature, it gave a median of about 0.75 of the measured value, and 0.6 to 1.15 for eight in ten. Most bulk selenides read about 0.7, as did Ge₂Sb₂Te₅, the best-measured film, while one laboratory's films and two Te-rich glasses mostly read high. It followed the changes among bulk Ge–Ga–Se glasses, but among like tellurides it did worse than assuming none. Other temperatures are unchecked, and many such glasses soften or crystallise below 600 K.", "at_300_k_w_per_m_k": 0.143, "along_x_y_and_z_at_300_k_w_per_m_k": [0.158, 0.134, 0.135], "by_temperature_w_per_m_k": {"100 K": 0.131, "150 K": 0.138, "200 K": 0.14, "250 K": 0.142, "300 K": 0.143, "400 K": 0.144, "500 K": 0.144, "600 K": 0.144}}, "dielectric_response": {"method": "Perturbation theory in r²SCAN+rVV10 by our DFT code, on one shifted k-point, with the ions' part from the harmonic modes at Γ. One soft mode can dominate that part in a cell.", "known_error": "These weren't checked against measurements, and defect levels in a quenched cell's gap can inflate them. In 99 chalcogenide cells the electronic constant was a median 6% above that of a method in VASP, and the static one 9%. In this cell, the program warned that the k-points may be too few for this response.", "electronic_dielectric_constant": 9.94, "static_dielectric_constant": 15.8, "mean_born_charges_e": {"Ge": 2.26, "Se": -1.66, "Te": -0.88}}, "run_times": ["r²SCAN+rVV10 relaxation, perturbation theory with a field and Allen–Feldman sums in our DFT code (100 atoms): 1,283 s on 16 vCPUs (AMD EPYC)."]}